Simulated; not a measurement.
{"formula": "Ta3V3Rh2", "space_group": "Pmm2", "property": "plasma frequency and Fermi velocity", "method": {"name": "r²SCAN", "program": "The DFT code and BoltzTraP2 26.3.1", "known_error": "In our tests on 28 metals, its plasma frequencies missed the measured ones by 13% in the median and were mostly too high, most of all in the magnets Fe and FeSn, at 1.7 and 2.6 times the measured."}, "notes": ["BoltzTraP2 interpolated the bands from 288 irreducible k-points. The sums over the Fermi surface are at 300 K, without spin–orbit coupling. The plasma frequency is Drude's, unscreened. All electrons are taken to have one mean free path λ, which isn't calculated. Correlations that make electrons heavier are left out."], "values": {"plasma_frequency_eV": 3.45, "rms_fermi_velocity_1e5_m_per_s": 3.72, "resistivity_times_mean_free_path_1e-16_ohm_m2": 16.1, "lowest_plasma_frequency_eV": 3.37, "highest_plasma_frequency_eV": 3.52, "resistivity_times_mean_free_path_along_best_axis_1e-16_ohm_m2": 15.3, "resistivity_times_mean_free_path_along_worst_axis_1e-16_ohm_m2": 17.0}, "structure": {"cell": {"a": 4.907, "b": 5.047, "c": 4.94}, "sites": [["Ta", "1a", 0, 0, 0], ["Ta", "2h", 0.5, 0.2507, 0.2623], ["V", "1a", 0, 0, 0.5022], ["V", "2f", 0.2494, 0.5, 0.7559], ["Rh", "1b", 0, 0.5, 0.2587], ["Rh", "1c", 0.5, 0, 0.7568]], "relaxed_in": "r²SCAN", "starting_structure": "a calculated one from the Open Quantum Materials Database"}, "ground_state": {"method": "r²SCAN", "program": "dft", "energy_above_hull_meV_per_atom": 66, "magnetic_order": "none"}, "notes_on_the_results": {"notes": ["The plasma frequency is 3.52 eV along b, 3.47 along c and 3.37 along a, with a root mean square of 3.45. On their own k-mesh, these sums have 0.50 states per eV and atom at the Fermi level.", "The resistivity times λ is 15.3 × 10⁻¹⁶ Ω m² along b, 16.0 along c and 17.0 along a, with a harmonic mean of 16.1."]}, "run_times": {"this_property": ["r²SCAN single point with band energies (8 atoms, 360 k-points, bands at 112 k-points): 15 s on 4 vCPUs (AMD EPYC).", "r²SCAN single point with band energies, 2 runs (8 atoms, 360 k-points): 11 s (bands at 288 k-points) and 19 s (bands at 320 k-points) on 16 vCPUs.", "BoltzTraP2, band interpolation and Boltzmann transport, 2 runs (8 atoms, 8 bands): 4 s (112 irreducible k-points) and 4 s (288 irreducible k-points) on 4 vCPUs (Intel Xeon).", "Together these used 9.5 vCPU-minutes."]}}